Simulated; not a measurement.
{"formula": "MoSe2", "space_group": "P6_3/mmc", "property": "the elastic constants, and the bulk, shear and Young's moduli", "method": {"name": "small strains, starting from the crystal as relaxed in LDA", "program": "our DFT code", "run_in": "LDA", "as_run": ["Our DFT code strained the relaxed crystal, in LDA."], "by_quantity": ["bulk modulus: LDA, Hill's mean"], "in_general": "The cell is strained slightly along each independent direction, its atoms are relaxed, and the elastic constants are read from the stresses, in the ground state's own method and magnetic order. The moduli are Hill's means for a dense polycrystal at 0 K. They say how a perfect crystal gives at first, and nothing of when it yields or breaks. Our DFT code, VASP or ABINIT gives the forces and stresses, and our own scripts fit the constants to them. Outside our DFT code they also relax the atoms, and they correct VASP's stress for its cutoff."}, "notes": ["Our DFT code strained the relaxed crystal, in LDA."], "caution": "Some of these results are doubtful; see the notes after them.", "structure": {"cell": {"a": 3.248, "c": 12.741}, "sites": [["Mo", "2c", "1/3", "2/3", 0.25], ["Se", "4f", "1/3", "2/3", 0.6199]], "relaxed_in": "LDA", "starting_structure": "a calculated one from the Materials Project"}, "values": {"bulk_modulus_in_GPa": 54, "shear_modulus_in_GPa": 40, "Young's_modulus_in_GPa": 96}, "notes_on_the_results": {"notes": ["Elastic constants in GPa (atoms relaxed under strains of about 1%, x along a and y in the plane of a and b): C₁₁ = 196, C₁₂ = 45.0, C₁₃ = 13.2, C₃₃ = 52.4, C₄₄ = 20.4.", "A polycrystal, by Hill's mean: bulk modulus 53.6 GPa, shear modulus 40.1 GPa, Young's modulus 96.2 GPa, Poisson's ratio 0.20. The crystal is so anisotropic that the mean is only a rough guide, since Reuss's and Voigt's bounds put the bulk modulus between 41.9 and 65.3 GPa and the shear modulus between 32.0 and 48.2 GPa."]}, "run_times": {"this_calculation": ["Our DFT code, LDA relaxation in a fixed cell for the elastic constants, 3 runs (6 atoms, 676 k-points): from 7 s (1 step) to 42 s (4 steps) on 4 vCPUs (Intel Xeon), summing to 71 s.", "Our DFT code, LDA relaxation in a fixed cell for the elastic constants, 2 runs (6 atoms, 676 k-points, 5 steps): 56 s each on 16 vCPUs (Intel Xeon).", "Our DFT code, LDA single point for the elastic constants (6 atoms, 676 k-points): 5 s on 4 vCPUs (Intel Xeon).", "Together these used 35 vCPU-minutes."]}}